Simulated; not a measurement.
{"material": "amorphous SiO₂/largely crystalline HfO₂ with an oxide layer of 75% Sr and 25% Ca", "family": "dipole layers between amorphous silica and largely crystalline hafnia", "design": {"dopant": "Sr", "codopant": "Ca", "share": 25}, "added_cations_1e14_per_cm2": {"Ca": 1.81, "Sr": 5.44}, "method": "Learned potentials made this structure. NEP89 quenched the two films, and PET-MAD relaxed them, and then, with every mass set to 25 u, melted the middle of the stack at 5000 K, held it at 3200 K for 4.5 ps, cooled it to 1400 K in 9 ps and then to 100 K, and relaxed it. r²SCAN at 500 eV (PAW, Γ point, dipole correction) then relaxed it for up to 12 steps, towards 0.12 eV/Å. Atoms tagged 0 stayed where the potentials put them, and those tagged 2 moved as one body. The undoped stacks' and crystalline oxides' values were calculated beforehand in the DFT code, with the same PAW files. A threshold shift is the vacuum step of a blank, which is the same stack with a layer of HfO₂, less this stack's.", "check_against_measurements": "This method missed its check: for six elements, differences between mean shifts were 0.32 V off, where 0.25 was allowed and predicting no change gives 0.44. That supports a large change's direction, and not its size. The other quantities are unchecked. No measured shift was compared for Ca. Measured with Sr alone, in other stacks: the most negative of five caps of unknown dose (Kirsch et al., Applied Physics Letters, 2008), whose shifts were 0.25 to 0.6 V in size (Sivasubramani et al., VLSI Symposium 2007).", "limits": "There is no silicon channel, gate metal or fixed charge, and the layer was put at the interface by hand. The potentials have no explicit long-range electrostatics. PET-MAD's energies favour large dipoles more than r²SCAN's do, so it probably exaggerates differences between layers. The slab's free faces can set its gap. The melt's height is fixed by an assumed volume for each oxide, which the added thickness mostly repeats.", "note": "This is one small glass. Its step scatters from glass to glass by 0.6 to 1.2 V, depending on the layer, so only the mean of many is a prediction. A state's shares are as the DFT code divides it among the atoms, and another division would give other shares.", "zero_of_the_shifts": "The blank only adds HfO₂ to HfO₂, which should shift nothing, yet its vacuum step lies 0.26 ± 0.05 V from that of the stack with no layer, for an unknown cause. So the zero of these shifts is unsure by about that much, and those from the blank were mostly more negative than the measured ones.", "threshold_shift_of_all_cells_V": {"mean": -1.085, "standard_error": 0.088, "cells": 127, "mean_from_the_stack_with_no_layer": -0.816}, "r2SCAN": {"vacuum_step_hafnia_less_silica_eV": -0.531, "slab_gap_eV": 4.5, "highest_filled_state_shares": {"Si": 0.02, "O": 0.95, "Hf": 0.03, "Sr": 0.0, "Ca": 0.0}, "lowest_empty_state_shares": {"Si": 0.11, "O": 0.64, "Hf": 0.12, "Sr": 0.07, "Ca": 0.05}, "threshold_shift_V": -0.32, "largest_force_left_eV_per_angstrom": 0.049, "dopants": {"Ca": {"effective_coordination_number": 3.96, "oxygen_bond_angstrom": 2.295, "share_of_its_oxygens_on_Si": 0.38, "share_of_its_oxygens_on_Hf": 0.62}, "Sr": {"effective_coordination_number": 5.31, "oxygen_bond_angstrom": 2.557, "share_of_its_oxygens_on_Si": 0.67, "share_of_its_oxygens_on_Hf": 0.52}}, "Si_O_Si_bridges": 41, "oxygens_on_one_Si": 14, "O_O_bonds": 0}, "structure_from_the_learned_potentials": {"cell_angstrom": [10.5, 10.5, 29.0], "elements": "Si O Si O O O O O O Si O O O O Si Si O Si O Si O O O O Si O Si Si O O Si O O Si Si Si O O O Si O Si O O O Si Si Si Si O O O O O O O O O O O Si Si O O Si O O Si O O O O O O O Hf Hf O O Hf O O O Hf O O Hf O Hf O O Hf O Hf O O Hf Hf O O Hf O O Hf O O O O Hf Hf Hf O O O O O Hf O Hf O O O O O O O O Hf Hf O O O Hf Hf Hf O O O O O O Hf Hf O O O O Sr Sr O Sr O O Sr Sr Sr Ca O Ca O", "tags": "0001010000110101000111100111100111110110010100100001100100011101111000111121211111212121212121111122121121212222111221222221121112212212122212221111111111111111", "positions_angstrom": [[9.522, 5.212, 6.404], [1.116, 10.161, 7.614], [8.882, 2.516, 6.397], [0.59, 0.644, 12.362], [2.77, 6.05, 5.571], [10.035, 2.944, 11.785], [8.828, 3.955, 5.62], [6.67, 3.954, 8.97], [2.35, 8.626, 5.689], [1.227, 9.735, 6.024], [0.335, 7.788, 12.574], [9.364, 5.578, 12.37], [7.623, 1.512, 6.13], [4.118, 8.186, 10.071], [9.323, 7.994, 6.343], [3.51, 4.475, 9.086], [2.025, 3.406, 5.309], [4.542, 7.228, 8.854], [2.175, 1.933, 7.36], [3.776, 9.812, 10.383], [7.775, 0.033, 11.021], [0.858, 1.623, 9.76], [2.089, 2.779, 11.927], [5.944, 7.46, 8.036], [6.15, 8.318, 6.656], [5.297, 10.385, 10.37], [2.438, 4.359, 11.653], [9.664, 7.935, 9.407], [2.951, 0.15, 9.251], [8.635, 5.38, 7.771], [1.447, 2.0, 5.902], [6.173, 8.953, 15.565], [6.31, 2.185, 10.829], [5.159, 7.964, 14.76], [8.877, 4.064, 11.793], [0.748, 1.901, 11.422], [1.71, 0.561, 5.181], [4.269, 3.108, 9.444], [3.734, 8.835, 14.758], [3.375, 7.465, 6.14], [9.518, 6.581, 5.561], [6.244, 0.662, 11.449], [7.717, 8.217, 6.236], [4.549, 5.711, 9.419], [3.365, 7.484, 7.765], [2.111, 4.739, 6.285], [0.108, 6.447, 11.776], [8.258, 4.146, 8.746], [6.875, 0.624, 7.296], [3.033, 4.495, 7.58], [9.944, 7.774, 7.85], [5.8, 0.581, 12.938], [8.8, 4.456, 10.202], [5.924, 9.937, 6.748], [8.842, 2.826, 7.995], [9.941, 9.51, 9.894], [4.935, 7.755, 5.684], [0.576, 4.932, 6.783], [10.242, 9.147, 5.655], [10.433, 6.776, 10.192], [8.319, 9.827, 9.662], [5.806, 2.654, 9.391], [5.98, 1.523, 8.288], [1.341, 5.464, 12.177], [2.58, 2.261, 16.517], [8.035, 8.172, 9.674], [5.488, 7.38, 13.324], [1.67, 0.915, 8.512], [10.326, 1.927, 6.025], [8.086, 10.448, 8.141], [2.24, 4.583, 10.041], [3.811, 4.86, 12.242], [7.103, 9.174, 18.576], [9.003, 8.274, 14.78], [1.433, 4.695, 23.814], [7.961, 8.693, 16.314], [8.438, 6.14, 22.284], [6.606, 5.032, 18.63], [8.445, 6.678, 20.02], [10.304, 7.565, 19.654], [1.308, 1.877, 15.643], [1.394, 1.021, 20.165], [6.682, 2.304, 21.808], [10.184, 2.564, 19.711], [1.427, 2.251, 23.751], [2.856, 6.398, 17.944], [3.182, 3.547, 23.39], [1.422, 6.249, 20.134], [6.683, 3.554, 23.394], [1.556, 3.584, 19.857], [4.936, 9.946, 23.811], [3.213, 2.277, 19.742], [10.18, 7.547, 21.793], [3.28, 7.48, 19.652], [8.605, 1.136, 20.252], [9.826, 9.202, 18.572], [2.818, 7.63, 16.257], [1.146, 10.283, 18.47], [6.686, 10.274, 21.997], [8.439, 9.952, 23.808], [8.255, 0.265, 18.509], [3.186, 5.018, 21.999], [4.568, 3.577, 19.151], [6.546, 7.219, 19.204], [10.183, 10.273, 21.987], [6.818, 1.749, 18.225], [3.181, 2.297, 21.803], [1.645, 6.727, 15.116], [4.936, 0.888, 22.288], [10.186, 8.801, 23.377], [1.434, 0.885, 22.276], [10.175, 2.301, 21.797], [2.677, 1.321, 17.954], [2.1, 9.307, 17.056], [10.365, 6.328, 18.026], [8.434, 2.259, 23.76], [4.936, 6.136, 22.287], [8.451, 3.681, 19.669], [3.188, 8.799, 23.381], [6.696, 7.552, 21.802], [3.19, 7.545, 21.798], [3.188, 10.27, 21.99], [4.93, 4.698, 23.819], [1.613, 8.766, 19.723], [4.69, 6.77, 15.814], [1.436, 7.504, 23.746], [4.892, 1.212, 20.166], [1.427, 4.955, 18.397], [8.579, 5.081, 18.001], [8.446, 7.508, 23.759], [6.685, 5.025, 22.005], [8.387, 0.149, 16.487], [8.434, 0.892, 22.282], [1.435, 6.132, 22.28], [6.457, 2.994, 19.696], [4.929, 2.254, 23.764], [8.547, 4.38, 16.198], [4.941, 7.505, 23.757], [8.436, 4.702, 23.815], [10.185, 5.019, 21.994], [4.916, 6.377, 20.209], [6.691, 8.802, 23.387], [10.182, 3.548, 23.386], [1.437, 9.946, 23.801], [4.035, 2.019, 15.864], [7.56, 3.85, 12.597], [4.686, 8.36, 18.621], [2.913, 7.503, 12.739], [6.023, 5.505, 11.921], [2.516, 3.812, 17.09], [3.41, 0.818, 13.623], [7.691, 6.962, 17.402], [10.324, 3.787, 17.995], [4.982, 0.044, 17.425], [9.892, 6.088, 14.839], [4.906, 4.542, 16.855], [9.638, 9.607, 12.873], [10.152, 1.231, 18.164], [9.661, 2.31, 16.173], [3.101, 9.757, 11.808]]}, "structure_after_r2SCAN": {"cell_angstrom": [10.5, 10.5, 29.0], "elements": "Si O Si O O O O O O Si O O O O Si Si O Si O Si O O O O Si O Si Si O O Si O O Si Si Si O O O Si O Si O O O Si Si Si Si O O O O O O O O O O O Si Si O O Si O O Si O O O O O O O Hf Hf O O Hf O O O Hf O O Hf O Hf O O Hf O Hf O O Hf Hf O O Hf O O Hf O O O O Hf Hf Hf O O O O O Hf O Hf O O O O O O O O Hf Hf O O O Hf Hf Hf O O O O O O Hf Hf O O O O Sr Sr O Sr O O Sr Sr Sr Ca O Ca O", "tags": "0001010000110101000111100111100111110110010100100001100100011101111000111121211111212121212121111122121121212222111221222221121112212212122212221111111111111111", "positions_angstrom": [[9.522, 5.212, 6.404], [1.116, 10.161, 7.614], [8.882, 2.516, 6.397], [0.699, 0.733, 12.374], [2.77, 6.05, 5.571], [10.149, 3.032, 11.767], [8.828, 3.955, 5.62], [6.67, 3.954, 8.97], [2.35, 8.626, 5.689], [1.227, 9.735, 6.024], [0.46, 7.818, 12.517], [9.455, 5.63, 12.346], [7.623, 1.512, 6.13], [4.121, 8.201, 10.063], [9.323, 7.994, 6.343], [3.523, 4.481, 9.082], [2.025, 3.406, 5.309], [4.542, 7.228, 8.854], [2.175, 1.933, 7.36], [3.81, 9.841, 10.369], [7.817, 0.067, 10.987], [0.894, 1.654, 9.757], [2.201, 2.827, 11.907], [5.944, 7.46, 8.036], [6.15, 8.318, 6.656], [5.348, 10.378, 10.335], [2.54, 4.413, 11.668], [9.7, 7.934, 9.41], [2.971, 0.156, 9.228], [8.635, 5.38, 7.771], [1.447, 2.0, 5.902], [6.564, 9.272, 15.347], [6.316, 2.193, 10.823], [5.53, 8.262, 14.582], [8.958, 4.114, 11.793], [0.843, 1.97, 11.415], [1.71, 0.561, 5.181], [4.268, 3.107, 9.436], [4.096, 9.108, 14.576], [3.375, 7.465, 6.14], [9.518, 6.581, 5.561], [6.28, 0.665, 11.426], [7.717, 8.217, 6.236], [4.57, 5.711, 9.4], [3.365, 7.484, 7.765], [2.111, 4.739, 6.285], [0.216, 6.466, 11.746], [8.258, 4.146, 8.746], [6.875, 0.624, 7.296], [3.033, 4.495, 7.58], [9.944, 7.774, 7.85], [5.859, 0.584, 12.915], [8.812, 4.47, 10.195], [5.924, 9.937, 6.748], [8.842, 2.826, 7.995], [9.971, 9.515, 9.888], [4.935, 7.755, 5.684], [0.576, 4.932, 6.783], [10.242, 9.147, 5.655], [10.507, 6.777, 10.161], [8.344, 9.826, 9.651], [5.806, 2.656, 9.388], [5.98, 1.523, 8.288], [1.442, 5.502, 12.221], [3.07, 2.692, 16.408], [8.071, 8.168, 9.686], [5.822, 7.574, 13.176], [1.67, 0.915, 8.512], [10.326, 1.927, 6.025], [8.086, 10.448, 8.141], [2.276, 4.633, 10.061], [3.925, 4.918, 12.225], [7.575, 9.598, 18.401], [9.384, 8.62, 14.703], [1.935, 5.199, 23.706], [8.315, 9.1, 16.196], [8.94, 6.644, 22.176], [7.091, 5.471, 18.537], [8.933, 7.151, 19.903], [10.804, 8.016, 19.55], [1.795, 2.287, 15.536], [1.879, 1.487, 20.042], [7.183, 2.808, 21.7], [10.678, 3.003, 19.593], [1.929, 2.755, 23.643], [3.332, 6.844, 17.848], [3.684, 4.051, 23.282], [1.922, 6.711, 20.024], [7.185, 4.058, 23.287], [2.058, 4.04, 19.738], [5.438, 10.45, 23.703], [3.708, 2.739, 19.631], [10.682, 8.051, 21.685], [3.777, 7.939, 19.54], [9.086, 1.591, 20.126], [10.309, 9.662, 18.514], [3.237, 8.031, 16.167], [1.629, 10.731, 18.344], [7.188, 10.778, 21.889], [8.941, 10.456, 23.7], [8.74, 0.692, 18.385], [3.688, 5.522, 21.891], [5.056, 4.023, 19.006], [7.039, 7.645, 19.085], [10.685, 10.777, 21.879], [7.318, 2.203, 18.091], [3.683, 2.801, 21.695], [2.046, 7.088, 15.057], [5.438, 1.392, 22.18], [10.688, 9.305, 23.269], [1.936, 1.389, 22.168], [10.677, 2.805, 21.689], [3.17, 1.759, 17.842], [2.525, 9.758, 16.876], [10.843, 6.767, 17.929], [8.936, 2.763, 23.652], [5.438, 6.64, 22.179], [8.947, 4.132, 19.561], [3.69, 9.303, 23.273], [7.198, 8.056, 21.694], [3.692, 8.049, 21.69], [3.69, 10.774, 21.882], [5.432, 5.202, 23.711], [2.122, 9.222, 19.576], [5.09, 7.114, 15.693], [1.938, 8.008, 23.638], [5.409, 1.703, 20.056], [1.919, 5.395, 18.283], [9.067, 5.507, 17.907], [8.948, 8.012, 23.651], [7.187, 5.529, 21.897], [8.822, 0.55, 16.36], [8.936, 1.396, 22.174], [1.937, 6.636, 22.172], [6.947, 3.429, 19.583], [5.431, 2.758, 23.656], [8.967, 4.768, 16.116], [5.443, 8.009, 23.649], [8.937, 5.206, 23.707], [10.687, 5.523, 21.886], [5.419, 6.866, 20.099], [7.193, 9.306, 23.279], [10.684, 4.052, 23.278], [1.939, 10.45, 23.693], [4.507, 2.407, 15.734], [7.645, 3.874, 12.592], [5.132, 8.826, 18.457], [3.076, 7.614, 12.757], [6.151, 5.565, 11.89], [3.017, 4.244, 16.968], [3.529, 0.967, 13.639], [8.158, 7.366, 17.268], [10.816, 4.223, 17.878], [5.474, 0.522, 17.285], [10.287, 6.455, 14.783], [5.463, 4.889, 16.683], [9.756, 9.683, 12.737], [10.625, 1.668, 18.031], [10.116, 2.694, 16.052], [3.16, 9.846, 11.802]]}, "run_times": ["melt and quench of 2 cells with the learned potential PET-MAD, 64 runs (160 atoms): 2,532 to 5,174 s each on 4 vCPUs (AMD EPYC, Intel Xeon).", "r²SCAN relaxation, 127 runs (160 atoms): 103 to 1,049 s each on 16 vCPUs (AMD EPYC, Intel Xeon).", "HSE06 single point, 4 runs (160 atoms): 415 to 643 s each on 16 vCPUs (AMD EPYC)."]}